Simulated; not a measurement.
{"formula": "Mg2V2O7", "space_group": "P-1", "property": "point defect", "of": {"defect": "interstitial H"}, "method": {"name": "r²SCAN supercell at one k-point, searched from several starting structures in PBEsol, corrected for its size, and set against HSE06's band edges, with the energies of the states that are stable or nearly so from a larger supercell of 176 atoms", "program": "VASP 6.6.1, with our DFT code for the band edges and the permittivity, and pydefect 0.10.1 for the correction", "known_error": "This sort of defect wasn't checked systematically, but donors' levels deeper than 0.1 eV were 0.4 eV from measured ones on average, and anion vacancies' 0.6 eV; formation energies were 0.5 eV off for Schottky and Frenkel pairs, nearly all in halides, and a like calculation of neutral oxygen vacancies was 0.8 eV off; those tests had no larger supercell."}, "notes": ["Charges from +1 to −1 were calculated, in a supercell of 88 atoms whose images lie 10.5 Å apart. There, at one mean-value k-point, away from Γ, VASP relaxed 36 defect structures with PBEsol, and then, with r²SCAN, the best at each charge that the defect held. A relaxation stops, often at its first step in the second functional, once it is predicted to gain under 4 meV more in the first or 8 meV in the second, and that gain is counted. One that runs out of steps may have up to 50 meV left. The size correction (after Kumagai and Oba) uses a static permittivity of 7.6 to 18.7 by axis.", "Each charge's spin was chosen at a k-point that splits degenerate levels, and in PBEsol unless another came close there, so a higher one may be the true one. Only its likeliest places were calculated, so a lower one may have been missed. Only the nearest neighbours are listed, so longer bonds may be left out. In such a compound of V, HSE06's gap may be too wide as well as too narrow, and the levels' depths err with it. The edges' error also passes into the formation energies of charged states, and of those with a shallow or localised carrier.", "The remaining notes are on the crystal's structure and ground state.", "A real form can lie above another if it is made at high pressure or temperature. DFT can also misrank two forms, as r²SCAN puts rutile above anatase, and hcp Co above bcc.", "In our tests on thirteen oxides of pentavalent V, the gap in r²SCAN was from 13% narrower than the measured one to 30% wider, and more often wider."], "caution": "Some of these results are doubtful; see the notes after them.", "structure": {"cell": {"a": 4.93, "b": 5.407, "c": 10.593, "alpha": 101.01, "beta": 102.38, "gamma": 98.56}, "sites": [["Mg", "2i", 0.012, 0.2896, 0.084], ["Mg", "2i", 0.0738, 0.2869, 0.5832], ["V", "2i", 0.3575, 0.2905, 0.8634], ["V", "2i", 0.4621, 0.1524, 0.3598], ["O", "2i", 0.1325, 0.4599, 0.7863], ["O", "2i", 0.1925, 0.0784, 0.933], ["O", "2i", 0.2095, 0.0543, 0.4379], ["O", "2i", 0.2642, 0.6147, 0.5402], ["O", "2i", 0.2929, 0.5813, 0.0449], ["O", "2i", 0.317, 0.2636, 0.2345], ["O", "2i", 0.3981, 0.1193, 0.7096]], "relaxed_in": "r²SCAN", "starting_structure": "a measured one from the Crystallography Open Database"}, "values": {"host_band_gap_eV": 4.32, "stable_charges": [1, 0, -1], "further_charges_may_be_stable": true, "transition_levels": [{"charges": "+1/0", "above_valence_band_eV": 2.88, "below_conduction_band_eV": 1.44}, {"charges": "0/-1", "above_valence_band_eV": null, "below_conduction_band_eV": null}], "formation_energy_with_fermi_level_at_valence_band_top_eV": {"+1": -2.42, "0": 0.46, "-1": null}, "formation_energy_with_fermi_level_in_mid_gap_eV": -0.26, "growth_for_these_energies": {"favours_the_defect": "most", "chemical_potentials_from_elements_at_0_K_eV": {"H": -0.71}, "in_equilibrium_with": ["H₂ gas at 1000 K and 1 bar"]}, "unpaired_electrons": {"+1": 0, "0": 1, "-1": 2}, "capture_of_a_carrier": {"charge_before": 0, "captures": "hole", "zero_phonon_line_eV": 2.88, "relaxation_energy_eV": 1.09, "mean_phonon_energy_meV": 83, "huang_rhys_factor": 13.2, "classical_barrier_to_nonradiative_capture_eV": 0.73, "emission_peak_if_radiative_eV": 1.79, "emission_width_at_300_K_eV": 0.74}}, "ground_state": {"method": "r²SCAN", "program": "our DFT code", "energy_above_hull_meV_per_atom": 9, "magnetic_order": "none"}, "notes_on_the_results": {"notes": ["Aligned by the mean electrostatic potential, HSE06's valence-band top lies 0.70 eV below r²SCAN's, and its conduction-band bottom 0.55 eV above r²SCAN's, whose gap is 3.07 eV with the supercell's settings. Unless it is said below, a deep level stays put while those edges move, so its depth changes by that edge's shift.", "With r²SCAN, VASP also relaxed the states that are stable or nearly so in a larger supercell, of 176 atoms whose images lie 13.2 Å apart, and corrected them likewise. That changed their energies by 0.00 eV at +1, −0.01 eV at 0 and −0.04 eV at −1. The results include those changes, while the structures, the relaxation that follows a capture and any other state's energy are the first cell's. Counting from the valence-band top, the first cell alone gave (+1/0) at 2.89 eV; (0/−1) at 3.64 eV. Not all of that is settled.", "It isn't clear whether one of its orbitals shifts with a band edge from r²SCAN to HSE06, which leaves its acceptor level (between 3.61 and 4.16 eV above the valence-band top) unsettled.", "At a charge of +1, it has 1 O at 1.02 Å. At a charge of 0, with one unpaired electron and 87% of the atoms' spin on one V, it has 1 O at 0.99 Å. At a charge of −1, with two unpaired electrons and 58% of the atoms' spin on two V, it has 1 O at 0.98 Å.", "At a charge of 0 the defect can capture a hole from the valence-band top, which frees 2.88 eV. The atoms then move, by 2.4 amu^½ Å in mass-weighted distance, and give 1.09 eV to phonons, so the emission peaks at 1.79 eV. Of that relaxation, 0.32 eV is the correction for the cell's size, mostly for the ions' polarisation beyond it. The motion and its forces are only those within the cell. By the forces that set off that motion, the phonons' mean energy is 83 meV, and so the Huang–Rhys factor is 13. That makes the band 0.71 eV wide at half its height in the cold, and 0.74 eV at 300 K. The two states' parabolas cross 0.73 eV up, which is the classical barrier to capture without light. Any error in HSE06's gap passes into these energies. Stiff modes rule the phonons' mean energy, so the Huang–Rhys factor is a lower bound. The hole is taken from its band's edge, though by this method it first traps itself in this crystal, by 0.74 eV, which would lower the zero-phonon line by as much. In our tests in GaN, this method's emission peaks were 0.15 to 0.9 eV too low.", "H is bonded at −1 as it is at +1, so it isn't a hydride there, and the two electrons are on the host.", "These numbers aren't settled, and are only for information. With the Fermi level at the valence-band top, the formation energy came out at 4.08 eV at a charge of −1. Counted from the valence-band top, the runs put the level (0/−1) at 3.61 eV.", "H₂ is taken as no richer than at 1000 K and 1 bar, and all else is at 0 K. Steam and hydrogen's other gaseous compounds are counted only as solids at 0 K, so in a crystal that hydrogen reduces easily the true formation energy is higher. With the Fermi level less than 2.42 eV above the valence-band top its energy is below zero, so it would form until it had pushed the Fermi level back.", "The remaining notes are on the crystal's structure and ground state.", "The crystal lies 9 meV per atom above another structure of this formula, a measured one (COD 9009746) in space group P2_1/c."]}, "run_times": {"this_property": ["Our DFT code, r²SCAN single point (22 atoms, 40 k-points): 23 s on 4 vCPUs (Intel Xeon).", "Our DFT code, HSE06 single point with band energies (22 atoms, 24 k-points, bands at 5 k-points): 97 s on 16 vCPUs (AMD EPYC).", "Our DFT code, r²SCAN single point with band energies (22 atoms, 84 k-points, bands at 4 k-points): 7 s on 16 vCPUs (AMD EPYC).", "Our DFT code, r²SCAN DFPT Γ-point phonons, permittivity and Born charges with their ground state (22 atoms, 40 k-points, further k-points of its own for the field's response): 5 s on one H100 GPU.", "pydefect, finite-size charge corrections, 41 runs: 2 to 4 s each on 4 vCPUs (AMD EPYC), summing to 1.7 min.", "Its runs, timed or not, include those on the perfect crystal, and any on an element, but not those behind its hull of competing phases."]}}